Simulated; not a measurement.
{"formula": "VCo2Zn", "space_group": "P4/mmm", "property": "electric field gradients and quadrupole couplings", "method": {"name": "r²SCAN", "program": "dft", "known_error": "In our tests on 74 crystals, none a known magnet or with a U, 83 quadrupole couplings lay typically 10% from the measured ones, but small ones can be far off, and in four salts with nearly degenerate d orbitals Fe's Mössbauer splittings were mostly 1.6 to 3 times too large."}, "notes": ["The gradients are for atoms at rest. Vzz is the tensor's principal value of largest size. A coupling is the size of eQVzz/h, for the isotope's tabulated quadrupole moment Q (Stone, IAEA, INDC(NDS)-0833, 2021).", "The gradients are those of the magnetic state, whose order, uneven filling of the orbitals or slight distortion can give a site a gradient or an asymmetry that the structure's symmetry forbids. Where it makes a site's atoms differ, the largest is given. An NQR line leaves out the hyperfine field of that order, which would split it.", "The remaining notes are on the crystal's structure and ground state.", "r²SCAN puts the magnetic metals Cr, Fe and Co too low in energy beside many of their compounds, so one that has been made can seem unstable, most of all where that element is among its competing phases.", "r²SCAN can give a metal moments that are too large, or that the real one lacks, and can choose the wrong order."], "caution": "Some of these results are doubtful; see the notes after them.", "structure": {"cell": {"a": 2.862, "c": 5.765}, "sites": [["V", "1a", 0, 0, 0], ["Co", "2h", 0.5, 0.5, 0.237], ["Zn", "1b", 0, 0, 0.5]], "relaxed_in": "r²SCAN", "starting_structure": "a calculated one from the Open Quantum Materials Database"}, "values": {"sites": {"V": {"Vzz_1e21_V_per_m2": 1.96, "asymmetry": 0.15, "Vzz_axis": "along c", "isotope": "51V", "quadrupole_coupling_size_MHz": 2.46, "highest_NQR_line_MHz": 0.527}, "Co": {"Vzz_1e21_V_per_m2": -2.81, "asymmetry": 0.74, "isotope": "59Co", "quadrupole_coupling_size_MHz": 28.6, "highest_NQR_line_MHz": 5.77}, "Zn": {"Vzz_1e21_V_per_m2": -2.33, "asymmetry": 0.4, "isotope": "67Zn", "quadrupole_coupling_size_MHz": 6.86, "highest_NQR_line_MHz": 2.0}}}, "ground_state": {"method": "r²SCAN", "program": "dft", "energy_above_hull_meV_per_atom": 42, "magnetic_order": "antiferromagnetic"}, "notes_on_the_results": {"notes": ["By Löwdin's projections, V's d orbitals hold 4.01 electrons, and dxy + dx²−y² − (dxz + dyz)/2 − dz² is +0.06, with z along the axis of Vzz. These counts move charge from anions to cations, so they compare only between sites with like neighbours, and to about 0.03 electron. A positive imbalance makes Vzz more positive, but uneven p orbitals, which aren't counted, often outweigh it.", "At Co and Zn, a coarser mesh of k-points may change the gradient by up to a quarter, or by 0.04 × 10²¹ V/m² where it is small.", "The remaining notes are on the crystal's structure and ground state.", "The crystal lies 42 meV per atom above another structure of this formula, one from the Materials Project in space group Fm-3m.", "In its magnetic order, a distortion strains the crystal by up to 2.0%, which is averaged out in the structure that is given."]}, "run_times": {"this_property": ["r²SCAN single point with electric field gradients, 2 runs (8 atoms, spin-polarised): 77 s (1,920 k-points) and 2.3 min (4,000 k-points) on 16 vCPUs (AMD EPYC).", "r²SCAN single point (8 atoms, 2,048 k-points, spin-polarised): 95 s on 16 vCPUs (AMD EPYC).", "Together these used 83 vCPU-minutes."]}}